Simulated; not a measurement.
{"title": "H* → H(g), at a surface As adatom on InAs(111)B-2×2", "sort": "desorption of a radical", "process": "epitaxy on InAs from the vapour, or its doping, pretreatment or contamination", "equation": "H* → H(g)", "surface": "InAs(111)B-2×2: one As trimer and one rest atom in each 2×2 unit. It is clean but for the reacting site. The site is two atoms of one trimer (As and As), of which the first bears H and the second nothing. The step takes place at the first of those two atoms. In the equation, * marks a group on the surface.", "series": [{"series": "desorption of a radical, as the crystal changes (reaction: H* → H(g); face: (111)B-2×2; cover of the other sites: none; other atom's group: nothing; at a surface As adatom)", "what_changes": "the crystal", "here": "InAs"}, {"series": "desorption of a radical, as the reaction changes (crystal: InAs; face: (111)B-2×2; cover of the other sites: none; other atom's group: nothing; at a surface As adatom)", "what_changes": "the reaction", "here": "H* → H(g)"}, {"series": "desorption of a radical, as the face changes (reaction: H* → H(g); crystal: InAs; cover of the other sites: none; other atom's group: nothing)", "what_changes": "the face", "here": "(111)B-2×2, at a surface As adatom"}], "method": {"slab": "The slab has 6 atomic layers, and was built at the bulk's r²SCAN+rVV10 lattice constants. Its lowest two layers are held, as is the underside's ending of H on three dangling bonds in four and AsH₃ on the fourth. The top's reconstruction and cover were chosen, and weren't tested against others. For this record DFT relaxed all but the 45 held atoms of the slab's 103 (In₃₆As₄₈H₁₉), in a periodic cell of 14.90 by 14.90 Å at 60° (1.92 nm²) that is 27.5 Å high.", "dft": "Plane-wave PAW DFT in our DFT code, with a cutoff of 510 eV (around which the plane waves fade out), a 2×2 mesh of k-points shifted from Γ by 0.5 and 0.5 of a step, Gaussian smearing of 0.02 eV and a dipole correction. Each gas is one molecule in a box, at the same cutoff. Structures were converged on r²SCAN+rVV10's own forces, to 0.03 eV/Å unless a doubt says otherwise, by our optimiser, in which a learned potential only chooses the next point. Each energy is then a single point with a search for lower electronic states, magnetic ones included. The values in HSE06-D3(BJ), rev-vdW-DF2, RPBE and ωB97M-V are such single points on r²SCAN+rVV10's structures, and not those methods' own minima or saddles. RPBE has no dispersion term, so can put a state that dispersion binds, as it does a large adsorbed molecule, far too high.", "search": "Where a state's sites or forms were searched, that was done with the potential PET-MAD (PET-MAD-S 1.6, learned from r²SCAN without spin), with D3(BJ) added. DFT relaxed the lowest few, and its lowest is given, passing over any that were seen to have split or swapped atoms. A lower form may exist.", "warnings": "The optimiser's points go through the program's interface for dynamics, which can warn of a trajectory's energy whenever the search jumps to an unrelated structure. A real change of electronic state at a given structure shows against its single point, and is then listed as a doubt."}, "known_errors": ["Too few measurements were found to check this sort of step. Against the measured barrier to methyl's desorption from GaAs(001), whose face and coverage needn't be ours, r²SCAN+rVV10 was 0.37 eV too low (19% of its size). On the same structures the error was 0.26 eV (13%) in HSE06-D3(BJ), 0.36 eV (18%) in rev-vdW-DF2, 0.74 eV (38%) in RPBE.", "On our structures, mostly of non-metals, VASP's single points repeated 133 of r²SCAN+rVV10's barriers to 0.008 eV on average (1% of their mean size), and 159 reaction energies to 0.012 eV (1%). A finer k-mesh moved such values by under 0.01 eV on average (under 1%), and by 0.17 eV at most.", "Energies are electronic ones, extrapolated to no smearing, with no zero-point, thermal or entropy terms and no spin–orbit coupling. They hold for this slab and coverage, and the slab's size wasn't varied for this case."], "doubts": ["Some of these results are doubtful; see the notes after them."], "values": [{"quantity": "desorption energy", "definition": "The energy that it takes to break the As–H bond and carry the radical to the gas, with the surface relaxed before and after. No path between the two was calculated.", "eV": {"r²SCAN+rVV10": 1.37, "HSE06-D3(BJ)": 1.27, "rev-vdW-DF2": 1.4, "RPBE": 1.22}, "agreement": "The slab's 3 methods with dispersion agree on the sign, and span 0.13 eV, or 9% of r²SCAN+rVV10's value. RPBE, without dispersion, has the same sign as r²SCAN+rVV10."}], "states": {"about": "All of these are r²SCAN+rVV10's, unless a key names another method. An atom's number is its place in the cell, and a bonded neighbour is any atom within about 1.3 times the sum of the covalent radii, which at a saddle can be a mere contact. Bader's charges are left out where their basins were doubtful, and on a slab with covalent bonds between like atoms, where their signs can mislead. Löwdin's are on another scale, and are too positive by the electrons that their orbitals miss, as their mean shows. Atoms' moments are Hirshfeld's. A slab's gap and edges are those of the whole thin slab at its k-points, surface states and underside included, so they aren't the material's own. Those points omit Γ, so they can overstate even the slab's gap, and serve only to compare states. The dipole is the whole cell's, and is positive where its positive end is on top.", "each": [{"state": "the surface before", "formula": "In₃₆As₄₈H₁₉", "forms_relaxed_by_dft": 2, "bonded_neighbours_Å": {"As97": "H103 1.53, As98 2.46, As99 2.46", "H103": "As97 1.53"}, "loewdin_charges_e": {"As97": 0.1, "H103": 0.04, "mean of all atoms": 0.03}, "moments_muB": {"cell": 1.0, "As4": 0.6}, "gap_eV": {"r²SCAN+rVV10": 0.83, "HSE06-D3(BJ)": 1.19}, "band_edges_from_the_vacuum_eV": {"r²SCAN+rVV10": {"highest_filled": -5.32, "lowest_empty": -4.49}, "HSE06-D3(BJ)": {"highest_filled": -5.48, "lowest_empty": -4.3}}, "dipole_e_Å": -1.5, "positions_Å": "As97 9.56 3.72 19.55; As98 11.70 4.89 19.25; As99 9.55 6.16 19.24; H103 9.64 3.87 21.07"}, {"state": "the surface after", "formula": "In₃₆As₄₈H₁₈", "forms_relaxed_by_dft": 2, "bonded_neighbours_Å": {"As97": "As4 2.45, As98 2.49, As99 2.50"}, "loewdin_charges_e": {"As97": 0.08, "mean of all atoms": 0.03}, "gap_eV": {"r²SCAN+rVV10": 1.37, "HSE06-D3(BJ)": 1.68}, "band_edges_from_the_vacuum_eV": {"r²SCAN+rVV10": {"highest_filled": -5.44, "lowest_empty": -4.07}, "HSE06-D3(BJ)": {"highest_filled": -5.61, "lowest_empty": -3.93}}, "dipole_e_Å": -1.62, "positions_Å": "As4 8.76 2.26 16.89; As97 9.21 3.05 19.16; As98 11.37 4.30 19.16; As99 9.21 5.55 19.16"}, {"state": "H in the gas", "formula": "H", "bonded_neighbours_Å": {"H1": "none"}, "loewdin_charges_e": {"H1": 0.0, "mean of all atoms": 0.0}, "moments_muB": {"molecule": 1.0, "H1": 1.0}}]}, "notes_on_the_results": {"doubts": ["As relaxed, the surface differs from the surface as it was built and described: it has lost 1 As–As bond.", "As DFT relaxed the state “the surface before”, As4–As97 parted."]}, "run_times": ["relaxations with the learned potential PET-MAD and D3(BJ), 2 runs (102 to 103 atoms): 26 to 35 s each on 8 vCPUs (AMD EPYC).", "r²SCAN+rVV10 relaxation in our DFT code, with the learned potential PET-MAD choosing the steps, 2 runs (103 atoms): 552 to 2,451 s each on 32 vCPUs (AMD EPYC, Intel Xeon).", "r²SCAN+rVV10 single point in our DFT code, with a search for lower electronic states, 2 runs (103 atoms): 142 to 266 s each on 32 vCPUs (AMD EPYC, Intel Xeon).", "rev-vdW-DF2 single point in our DFT code, with a search for lower electronic states (103 atoms): 109 s on 32 vCPUs (AMD EPYC).", "RPBE single point in our DFT code, with a search for lower electronic states (103 atoms): 379 s on 32 vCPUs (Intel Xeon).", "HSE06-D3(BJ) single point in our DFT code, with a search for lower electronic states, 2 runs (102 to 103 atoms): 37 to 38 s each on one H100.", "r²SCAN+rVV10 relaxation in our DFT code, with the learned potential PET-MAD choosing the steps, 2 runs (102 atoms): 111 to 193 s each on 16 vCPUs (AMD EPYC, Intel Xeon).", "r²SCAN+rVV10 single point in our DFT code, with a search for lower electronic states, 2 runs (102 atoms): 343 to 450 s each on 16 vCPUs (AMD EPYC 9755, Intel Xeon).", "rev-vdW-DF2 single point in our DFT code, with a search for lower electronic states (102 atoms): 430 s on 16 vCPUs (Intel Xeon).", "RPBE single point in our DFT code, with a search for lower electronic states (102 atoms): 261 s on 16 vCPUs (AMD EPYC 9755).", "ωB97M-V single point in our DFT code, with a search for lower electronic states (102 atoms): 134 s on one H100.", "r²SCAN+rVV10 relaxation of a molecule in our DFT code, with the learned potential PET-MAD choosing the steps (1 atoms): 35 s on 8 vCPUs (AMD EPYC).", "r²SCAN+rVV10 single point of a molecule in our DFT code, with a search for lower electronic states (1 atoms): 34 s on 8 vCPUs (AMD EPYC).", "rev-vdW-DF2 single point of a molecule in our DFT code, with a search for lower electronic states (1 atoms): 10 s on 8 vCPUs (AMD EPYC).", "RPBE single point of a molecule in our DFT code, with a search for lower electronic states (1 atoms): 7 s on 8 vCPUs (AMD EPYC).", "HSE06-D3(BJ) single point of a molecule in our DFT code, with a search for lower electronic states (1 atoms): 8 s on 8 vCPUs (AMD EPYC).", "ωB97M-V single point of a molecule in our DFT code, with a search for lower electronic states (1 atoms): 18 s on 8 vCPUs (AMD EPYC)."]}